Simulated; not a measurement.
{"formula": "La3Sc7Pt4", "space_group": "C2/m", "property": "plasma frequency and Fermi velocity", "method": {"name": "r²SCAN", "program": "The DFT code and BoltzTraP2 26.3.1", "known_error": "In our tests on 28 metals, its plasma frequencies missed the measured ones by 13% in the median and were mostly too high, most of all in the magnets Fe and FeSn, at 1.7 and 2.6 times the measured."}, "notes": ["BoltzTraP2 interpolated the bands from 3692 irreducible k-points. The sums over the Fermi surface are at 300 K, without spin–orbit coupling. The plasma frequency is Drude's, unscreened. All electrons are taken to have one mean free path λ, which isn't calculated. Correlations that make electrons heavier are left out."], "structure": {"cell": {"a": 16.966, "b": 4.645, "c": 10.422, "beta": 126.66}, "sites": [["La", "2a", 0, 0, 0], ["La", "4i", 0.3114, 0, 0.3122], ["Sc", "2c", 0, 0, 0.5], ["Sc", "4i", 0.1652, 0, 0.4235], ["Sc", "4i", 0.3033, 0, 0.9629], ["Sc", "4i", 0.492, 0, 0.7079], ["Pt", "4i", 0.1089, 0, 0.8465], ["Pt", "4i", 0.3357, 0, 0.7211]], "relaxed_in": "r²SCAN", "starting_structure": "a calculated one from the Alexandria database"}, "values": {"plasma_frequency_eV": 2.02, "rms_fermi_velocity_1e5_m_per_s": 1.88, "resistivity_times_mean_free_path_1e-16_ohm_m2": 24.5, "lowest_plasma_frequency_eV": 1.79, "highest_plasma_frequency_eV": 2.4, "resistivity_times_mean_free_path_along_best_axis_1e-16_ohm_m2": 18.3, "resistivity_times_mean_free_path_along_worst_axis_1e-16_ohm_m2": 30.7}, "ground_state": {"method": "r²SCAN", "program": "dft", "energy_above_hull_meV_per_atom": 80, "magnetic_order": "none"}, "notes_on_the_results": {"notes": ["The plasma frequency is 2.40 eV along b, 1.82 at 13° from the normal to the bc plane and 1.79 at 13° from c, with a root mean square of 2.02. On their own k-mesh, these sums have 1.04 states per eV and atom at the Fermi level.", "The resistivity times λ is 18.3 × 10⁻¹⁶ Ω m² along b, 28.5 at 10° from the normal to the ab plane and 30.7 at 10° from a, with a harmonic mean of 24.5."]}, "run_times": {"this_property": ["r²SCAN single point with band energies, 13 runs (14 atoms, 135 k-points): from 22 s (bands at 72 k-points) to 2.2 min (bands at 923 k-points) on 16 vCPUs (Intel Xeon), summing to 16 min.", "BoltzTraP2, band interpolation and Boltzmann transport, 4 runs (14 atoms): from 3 s (10 bands, 72 irreducible k-points) to 8 s (11 bands, 1,256 irreducible k-points) on 4 vCPUs (AMD EPYC), summing to 18 s.", "BoltzTraP2, band interpolation and Boltzmann transport (14 atoms, 11 bands, 3,692 irreducible k-points): 30 s on 32 vCPUs (AMD EPYC).", "Together these used 4.5 vCPU-hours."]}}